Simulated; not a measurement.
{"formula": "Ge", "space_group": "I4/mmm", "property": "Bader charges", "method": {"name": "r²SCAN, with Bader's analysis of the density", "program": "our DFT code", "known_error": "In our tests on over 100 crystals, our DFT code's and VASP's mean charges of an element differed by 0.01 e in the median, and by about 0.3 e at most, in perchlorates, where our DFT code's match a calculation with all the electrons."}, "notes": ["A Bader charge is not an oxidation state: in a salt it's usually smaller, and in an alloy it also counts how the atoms share the space.", "Our own script averages the atoms' charges, and gives any maximum of the density on a bond between two like atoms of a non-metal or metalloid to those atoms.", "Electrons between the atoms, as in an electride, count as an atom's unless the density has a maximum there."], "caution": "The crystal's structure or ground state is in some doubt; see the notes after the results.", "structure": {"cell": {"a": 6.947, "c": 4.01}, "sites": [["Ge", "8h", 0.1787, 0.1787, 0]], "relaxed_in": "r²SCAN", "starting_structure": "a calculated one from the Alexandria database"}, "values": {"mean_charges_e": {"Ge": 0.0}, "mean_basin_volumes_Å3": {"Ge": 24.2}}, "ground_state": {"method": "r²SCAN", "program": "our DFT code", "energy_above_hull_meV_per_atom": 102, "magnetic_order": "none"}, "notes_on_the_results": {"notes": ["The remaining notes are on the crystal's structure and ground state.", "Another structure of this formula, a measured one (COD 9011999) in space group Fd-3m, lies 100 meV per atom below the crystal.", "The ground state's bands, in r²SCAN, touch or overlap only slightly, and that functional can close a real gap."]}, "run_times": {"this_property": ["Our DFT code, r²SCAN single point with Bader charges (4 atoms, 2,592 k-points): 23 s on 4 vCPUs (Intel Xeon)."]}}